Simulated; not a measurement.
{"formula": "BaIn2ThTe4", "space_group": "P2/m", "property": "refractive index and optical absorption", "method": {"name": "r²SCAN with spin–orbit coupling, by independent particles, with the shift that would give HSE06's gap without the coupling, and without excitons, local fields or phonons", "program": "dft", "known_error": "In our tests it missed 15 measured gaps of compounds of Tl, Pb or Bi by 0.4 eV on average, mostly too low, and eight refractive indices were 4% too high."}, "notes": ["Each transition is smeared by 0.1 eV, which limits how well an onset is placed."], "caution": "Some of these results are doubtful; see the notes after them.", "values": {"refractive_index_at_long_wavelengths": 3.18, "electronic_permittivity": 10.1, "refractive_index_at_589_nm": 3.84, "refractive_index_at_589_nm_by_polarisation": {"nearly perpendicular to the bc plane": 3.7, "along b": 3.82, "at 3° from c": 4.0}, "birefringence_at_long_wavelengths": 0.301, "birefringence_at_589_nm": 0.304, "abbe_number": null, "onset_of_direct_absorption_at_1_per_μm_eV": 1.25, "onset_above_band_gap_eV": 0.86, "onset_of_direct_absorption_at_10_per_μm_eV": 1.93, "direct_absorption_at_589_nm_per_μm": 13, "efficiency_of_an_ideal_solar_cell_0.5_μm_thick_by_direct_absorption_percent": 5.5}, "structure": {"cell": {"a": 8.211, "b": 4.645, "c": 8.366, "beta": 108.25}, "sites": [["Ba", "1a", 0, 0, 0], ["In", "1f", 0, 0.5, 0.5], ["In", "1g", 0.5, 0, 0.5], ["Th", "1e", 0.5, 0.5, 0], ["Te", "2m", 0.2816, 0, 0.7689], ["Te", "2n", 0.2768, 0.5, 0.2393]], "relaxed_in": "r²SCAN+rVV10", "starting_structure": "a calculated one from the Alexandria database"}, "ground_state": {"method": "r²SCAN+rVV10", "program": "dft", "energy_above_hull_meV_per_atom": 106, "magnetic_order": "none"}, "notes_on_the_results": {"notes": ["Every transition is moved up by 0.08 eV, which without the coupling would make the least direct gap 0.57 eV, as in HSE06. The coupling narrows r²SCAN's least direct gap by 0.04 eV, to 0.45 eV, which the shift makes 0.53 eV. It narrows r²SCAN's band gap by 0.03 eV, and the same change turns the 0.42 eV in HSE06 into 0.39 eV.", "Direct absorption that is under 1 per μm, but can still matter in a thick piece, begins at the least direct gap of 0.53 eV.", "Some polarisation reaches 1 per μm at 1.03 eV, and at 1.43 eV all of them do, a spread of 0.40 eV. The first polarisation lies along b and the last at 34° from a, 90° apart. In between, the strongest absorption falls back to 1.1 per μm, at 1.20 eV.", "Up to 8 eV, the mean ε₂, smoothed by 0.1 eV, has a peak of 15 at 3.7 eV.", "Light of 589 nm lies above the direct gap, so the index there is the real part of a complex one, which we haven't tested and which can change fast with the wavelength. The mean index rises by 0.1323 from 656 to 486 nm, for an Abbe number of 21.5, which doesn't count, since the crystal absorbs at or near those wavelengths.", "Sunlight (AM1.5G) offers 67.1 mA/cm² above the band gap of 0.39 eV, of which a film 500 nm thick on a mirror, with no reflection at its front, absorbs 43.3 by direct transitions. With only the radiative loss of a perfect absorber with that gap, a film's efficiency would be 5.5%.", "Without the coupling, by the same functional and shift, absorption would reach 1 per μm at 1.30 eV, which is 0.88 eV above its band gap of 0.42 eV; the spread between polarisations would be 0.61 eV; at 589 nm the absorption would be 13 per μm and the index 3.75; a film's efficiency would be 6.1%.", "The onsets share the error of HSE06's gap. In our tests on 27 semiconductors to which it gave under 1 eV, HSE06 missed the measured gap by 0.2 eV on average.", "The remaining notes are on the crystal's structure and ground state.", "In r²SCAN+rVV10, a gap as narrow as this crystal's is often half the real one, or less."]}, "run_times": {"this_property": ["r²SCAN single point, 2 runs (8 atoms): 11 s (32 k-points) and 21 s (120 k-points) on 4 vCPUs (Intel Xeon).", "r²SCAN single point with band energies (8 atoms, 80 k-points, bands at 138 k-points): 21 s on 16 vCPUs (Intel Xeon).", "r²SCAN single point with band energies (8 atoms, 80 k-points, bands at 21 k-points): 21 s on 4 vCPUs (Intel Xeon).", "HSE06 single point with band energies (8 atoms, 54 k-points, bands at 4 k-points): 17 s on 16 vCPUs (Intel Xeon).", "r²SCAN+SOC single point with band energies (8 atoms, 54 k-points, with a search for the band edges over many further k-points): 23 s on 16 vCPUs (Intel Xeon).", "r²SCAN+SOC ground state and band symmetries (8 atoms, 96 k-points): 2.3 min on 16 vCPUs (Intel Xeon).", "r²SCAN+SOC single point with independent-particle optics (8 atoms, 128 k-points, 1,024-point k-mesh for the optics, 250 bands): 12 min on 16 vCPUs (Intel Xeon).", "r²SCAN single point with independent-particle optics (8 atoms, 128 k-points, 1,024-point k-mesh for the optics, 125 bands): 60 s on 16 vCPUs (Intel Xeon).", "r²SCAN single point with independent-particle optics (8 atoms, 120 k-points, 60-point k-mesh for the optics, 125 bands, k·p interpolation between the k-points): 2.1 min on 4 vCPUs (Intel Xeon).", "Together these used 4.4 vCPU-hours."]}}